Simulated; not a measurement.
{"formula": "C7H3NO6U", "space_group": "P2_12_12_1", "property": "spin–orbit splittings at the band edges", "method": {"name": "r²SCAN with spin–orbit coupling", "program": "dft", "known_error": "In our tests on 11 semiconductors with no atom heavier than tellurium, r²SCAN's split-off energies were typically 5% under the measured ones (in Carrier and Wei, arXiv:cond-mat/0403409), while its gaps are usually too narrow, and its spin splittings have had only one test against measurement (Sakano et al., arXiv:1205.3005)."}, "notes": ["The bands, and so the gap, were made self-consistent with spin–orbit coupling, with no atom moved.", "Coordinates of k are in the reciprocal axes of the conventional cell.", "The remaining notes are on the crystal's structure and ground state.", "Where empty 5f levels set the gap, that in r²SCAN+rVV10 can be far narrower than a hybrid functional's, and we haven't tested it against measurement.", "With spin–orbit coupling a gap in r²SCAN+rVV10 is usually too narrow, so it needn't be nearer the real one than the gap without."], "caution": "The crystal's structure or ground state is in some doubt; see the notes after the results.", "structure": {"cell": {"a": 5.395, "b": 8.446, "c": 19.752}, "sites": [["U", "4a", 0.0448, 0.2365, 0.3735], ["C", "4a", 0.0002, 0.3026, 0.9347], ["C", "4a", 0.0166, 0.7116, 0.6238], ["C", "4a", 0.0917, 0.2672, 0.8169], ["C", "4a", 0.1257, 0.4459, 0.9318], ["C", "4a", 0.1508, 0.5596, 0.9895], ["C", "4a", 0.1701, 0.5106, 0.2585], ["C", "4a", 0.2127, 0.4122, 0.8186], ["O", "4a", 0.0528, 0.5277, 0.0457], ["O", "4a", 0.0778, 0.3756, 0.2676], ["O", "4a", 0.1765, 0.5814, 0.2026], ["O", "4a", 0.1818, 0.8675, 0.8513], ["O", "4a", 0.2289, 0.3164, 0.4766], ["O", "4a", 0.2235, 0.8496, 0.1081], ["N", "4a", 0.2296, 0.4987, 0.8749], ["H", "4a", 0.0831, 0.7659, 0.518], ["H", "4a", 0.0843, 0.2016, 0.7699], ["H", "4a", 0.1126, 0.5993, 0.6234]], "relaxed_in": "r²SCAN+rVV10", "starting_structure": "a measured one from the Crystallography Open Database"}, "values": {"r²SCAN_gap_without_the_coupling_eV": 2.92, "r²SCAN_gap_with_the_coupling_eV": 2.53, "valence_top_at": "near k = (0.42, 0, 0.33)", "conduction_bottom_at": "near k = (0, 0, 0.17)", "valence_spin_splitting_meV": 14, "conduction_spin_splitting_meV": 4, "conduction_spin_splitting_coefficient_α_eV_Å": "under 0.05"}, "ground_state": {"method": "r²SCAN+rVV10", "program": "dft", "energy_above_hull_meV_per_atom": 175, "magnetic_order": "none"}, "notes_on_the_results": {"notes": ["Without the coupling, neither edge is a threefold level that lies clear of the other bands, so no split-off energy is given.", "Spins at the valence edge: the next level's spin isn't opposed to the edge's. The edge and the nearest level with an opposed spin lie 14 meV apart. The edge lies 0.111 Å⁻¹ from the zone-boundary point k = (0.5, 0, 0.5), where time reversal makes them meet, and 2.6 meV higher than the band there. At that point the level is fourfold, or nearly, so no one linear coefficient describes it.", "Spins at the conduction edge: the band's two branches lie 4.4 meV apart. The edge lies 0.053 Å⁻¹ from Γ, where time reversal makes them meet, and 1.0 meV lower than the band there. Near Γ they have no splitting that is linear in k, or one with a coefficient under 0.05 eV Å. The fit gives about 0.041, which is too small to be resolved here.", "The remaining notes are on the crystal's structure and ground state.", "The ground state's band edges weren't searched for again with spin–orbit coupling, so its gap with that may be too wide."]}, "run_times": {"this_property": ["r²SCAN single point, 2 runs (72 atoms): 17 s (12 k-points) and 33 s (48 k-points) on 16 vCPUs (AMD EPYC).", "r²SCAN single point with band energies, 2 runs (72 atoms, 12 k-points): 23 s (bands at 19 k-points) and 26 s (bands at 22 k-points) on 16 vCPUs (AMD EPYC).", "r²SCAN+SOC single point with band energies (72 atoms, 12 k-points, with a search for the band edges over many further k-points): 6.9 min on 16 vCPUs (AMD EPYC).", "Together these used 2.3 vCPU-hours."]}}